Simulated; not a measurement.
{"formula": "Sn6SiO8", "space_group": "F-43m", "property": "point defect", "of": {"defect": "O vacancy", "site": ["O", "16e", 0.8964, 0.8964, 0.8964]}, "method": {"name": "DD-RSH-CAM supercell at one k-point, with the atoms held where r²SCAN left them after a search in PBEsol, and corrected for its size", "program": "VASP 6.6.1, with our DFT code for the band gap and the permittivities, and pydefect 0.10.1 for the correction", "known_error": "Seven anion vacancies' levels were 0.2 eV from measured ones on average."}, "notes": ["Only the nearest neighbours are listed, so longer bonds may be left out.", "The remaining notes are on the crystal's structure and ground state.", "The gap in r²SCAN is typically 20 to 30% too narrow, by our tests."], "caution": "Some of these results are doubtful; see the notes after them.", "values": {"host_band_gap_eV": 2.69, "stable_charges": [2, 1, 0, -1, -2], "transition_levels": [{"charges": "+2/+1", "above_valence_band_eV": 1.17, "below_conduction_band_eV": 1.52}, {"charges": "+1/0", "above_valence_band_eV": 1.43, "below_conduction_band_eV": 1.27}, {"charges": "0/-1", "above_valence_band_eV": 2.2, "below_conduction_band_eV": 0.49}, {"charges": "-1/-2", "above_valence_band_eV": 2.3, "below_conduction_band_eV": 0.4}]}, "structure": {"cell": {"a": 10.358}, "sites": [["Sn", "24f", 0.2411, 0, 0], ["Si", "4c", 0.25, 0.25, 0.25], ["O", "16e", 0.1579, 0.1579, 0.1579], ["O", "16e", 0.8964, 0.8964, 0.8964]], "relaxed_in": "r²SCAN", "starting_structure": "a calculated one from the Open Quantum Materials Database"}, "ground_state": {"method": "r²SCAN", "program": "our DFT code", "energy_above_hull_meV_per_atom": 54, "magnetic_order": "none"}, "notes_on_the_results": {"notes": ["The perfect crystal gains by a distortion that a defect or a carrier set off in another calculation, so it is probably unstable at 0 K, and these numbers are for the undistorted form.", "Charges from +2 to −2 were calculated, in a supercell of 60 atoms whose images lie 10.4 Å apart. There, at one mean-value k-point, away from Γ, VASP relaxed 15 defect structures with PBEsol, and then, with r²SCAN, the best at each charge that the defect held. A relaxation stops, often at its first step in the second functional, once it is predicted to gain under 4 meV more in the first or 8 meV in the second, and that gain is counted. One that runs out of steps may have up to 50 meV left. The size correction (after Kumagai and Oba) uses a static permittivity of 14.3. Of two sites it is on the one that is lowest at a charge of +2, by 1.40 eV in PBEsol. Its other charges were started only there, and on another site its levels may differ.", "VASP then ran DD-RSH-CAM on five of the defect's structures and on the perfect cell, with the atoms held. Those are the states that were stable in r²SCAN or might become so, and the hybrid hasn't tested any other charge. The valence-band top is the perfect cell's highest level, moved by r²SCAN's step from its k-point to the true top, and the gap of 2.7 eV is DD-RSH-CAM's by our DFT code. These values leave out spin–orbit coupling, which hardly changes the ground state's gap. DD-RSH-CAM's share of exact exchange falls from 100% at short range to 20% at long range, which is the inverse of the crystal's electronic permittivity, and is half way between at 0.4 Å.", "As the Fermi level rises through the gap, the defect's charge goes from +2 to +1, then 0, then −1, then −2. (+2/+1) lies 1.17 eV above the valence-band top and 1.52 eV below the conduction-band bottom. (+1/0) lies 1.43 eV above the valence-band top and 1.27 eV below the conduction-band bottom. (0/−1) lies 2.20 eV above the valence-band top and 0.49 eV below the conduction-band bottom. (−1/−2) lies 2.30 eV above the valence-band top and 0.40 eV below the conduction-band bottom.", "Counting from the valence-band top, the study from r²SCAN's energies, in HSE06's gap of 2.2 eV, has (+2/+1) at 0.68 eV; (+1/0) at 0.79 eV; (0/−2) at 1.94 eV. That puts (+2/+1) 1.52 eV, (+1/0) 1.41 eV and (0/−2) 0.27 eV below HSE06's conduction-band bottom.", "At a charge of +2, its 3 nearest Sn (at first 2.08 Å away) move about 0.4 Å outwards. At a charge of +1, with one unpaired electron and 60% of the atoms' spin on three Sn, its 3 nearest Sn (at first 2.08 Å away) move by up to 0.2 Å inwards. At a charge of 0, its 3 nearest Sn (at first 2.08 Å away) move by up to 0.3 Å inwards. At a charge of −1, with one unpaired electron and 63% of the atoms' spin on three Sn, one Sn atom nearby moves 1.0 Å towards the site, and then has 2 O at 2.17 to 2.58 Å. At a charge of −2, one Sn atom nearby moves 1.3 Å towards the site, and then has 1 O at 2.23 Å.", "The charge −1 is stable by only 0.05 eV, which is within this method's error, so it may not be stable at all. In our tests on nine oxides of Zn, Cd or main-group metals, DD-RSH-CAM's gap was always wider than the measured one, by 0.7 eV on average. So this gap may be too wide, and levels may lie nearer one edge or both than is given.", "The remaining notes are on the crystal's structure and ground state.", "Another structure of this formula, a measured one (COD 9010609) in space group P6_3mc, lies 9 meV per atom below the crystal."]}, "run_times": {"this_property": ["Our DFT code, r²SCAN DFPT permittivity and Born charges with their ground state (15 atoms, 4×4×4 k-mesh, further k-points of its own for the field's response): 11 s on 16 vCPUs (AMD EPYC).", "Our DFT code, RPA@r²SCAN dielectric matrix at one q-point with its ground state (15 atoms, 4 k-points, 1,159 empty bands, 150 eV screening cutoff): 26 s on 16 vCPUs (AMD EPYC).", "Our DFT code, DD-RSH-CAM single point (15 atoms, 4×4×4 k-mesh): 43 s on 16 vCPUs (AMD EPYC).", "Our DFT code, r²SCAN single point (15 atoms, 4×4×4 k-mesh): 11 s on 4 vCPUs (AMD EPYC).", "Our DFT code, HSE06 single point (15 atoms, 4×4×4 k-mesh): 22 s on 16 vCPUs (AMD EPYC).", "Our DFT code, r²SCAN single point with band energies (15 atoms, 4×4×4 k-mesh, bands at 4 k-points): 11 s on 4 vCPUs (AMD EPYC).", "Our DFT code, r²SCAN DFPT Γ-point phonons, permittivity and Born charges with their ground state (15 atoms, 4×4×4 k-mesh, further k-points of its own for the field's response): 47 s on 16 vCPUs (AMD EPYC).", "pydefect, finite-size charge corrections, 19 runs: 2 s each on 4 vCPUs, summing to 38 s.", "Its runs, timed or not, include those on the perfect crystal, and the semilocal search for the defect's structures."]}}